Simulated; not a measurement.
{"formula": "Zr2PtP", "space_group": "P2_1/m", "property": "plasma frequency and Fermi velocity", "method": {"name": "r²SCAN", "program": "The DFT code and BoltzTraP2 26.3.1", "known_error": "In our tests on 28 metals, its plasma frequencies missed the measured ones by 13% in the median and were mostly too high, most of all in the magnets Fe and FeSn, at 1.7 and 2.6 times the measured."}, "notes": ["BoltzTraP2 interpolated the bands from 1045 irreducible k-points. The sums over the Fermi surface are at 300 K, without spin–orbit coupling. The plasma frequency is Drude's, unscreened. All electrons are taken to have one mean free path λ, which isn't calculated. Correlations that make electrons heavier are left out."], "values": {"plasma_frequency_eV": 2.93, "rms_fermi_velocity_1e5_m_per_s": 3.7, "resistivity_times_mean_free_path_1e-16_ohm_m2": 23.5, "lowest_plasma_frequency_eV": 1.9, "highest_plasma_frequency_eV": 4.14, "resistivity_times_mean_free_path_along_best_axis_1e-16_ohm_m2": 13.1, "resistivity_times_mean_free_path_along_worst_axis_1e-16_ohm_m2": 46.7}, "structure": {"cell": {"a": 5.382, "b": 3.759, "c": 7.7, "beta": 109.77}, "sites": [["Zr", "2e", 0.2159, 0.25, 0.4204], ["Zr", "2e", 0.7227, 0.25, 0.9332], ["Pt", "2e", 0.6364, 0.25, 0.2982], ["P", "2e", 0.1229, 0.25, 0.7978]], "relaxed_in": "r²SCAN", "starting_structure": "a calculated one from the Alexandria database"}, "ground_state": {"method": "r²SCAN", "program": "dft", "energy_above_hull_meV_per_atom": 88, "magnetic_order": "none"}, "notes_on_the_results": {"notes": ["The plasma frequency is 4.14 eV along b, 2.22 at 9° from the normal to the bc plane and 1.90 at 9° from c, with a root mean square of 2.93. On their own k-mesh, these sums have 0.44 states per eV and atom at the Fermi level.", "The resistivity times λ is 13.1 × 10⁻¹⁶ Ω m² along b, 33.5 at 3° from the normal to the bc plane and 46.7 at 3° from c, with a harmonic mean of 23.5."]}, "run_times": {"this_property": ["r²SCAN single point with band energies, 5 runs (8 atoms, 288 k-points): from 7 s to 22 s (both of those: bands at 320 k-points) on 16 vCPUs, summing to 87 s.", "BoltzTraP2, band interpolation and Boltzmann transport, 3 runs (8 atoms, 6 bands): from 4 s (158 irreducible k-points) to 8 s (1,045 irreducible k-points) on 4 vCPUs (AMD EPYC), summing to 16 s.", "Together these used 24 vCPU-minutes."]}}